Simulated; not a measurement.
{"formula": "Mg3ZnO4", "space_group": "Pm-3m", "property": "Seebeck coefficient against doping and temperature", "of": {"carriers": "electrons"}, "method": {"name": "Boltzmann equation at a constant relaxation time, on r²SCAN's bands with spin–orbit coupling", "program": "The DFT code and BoltzTraP2 26.3.1"}, "notes": ["BoltzTraP2 interpolated the bands from 174 k-points that symmetry leaves distinct, and misses further points near the edges by about 1 meV.", "Each mass is that of one parabolic band with as many electrons and the same conductivity or Seebeck coefficient.", "While one sign of carrier conducts, the coefficient depends on how the relaxation time changes with energy, and not on its length. The second set of values has scattering in proportion to the density of states, which in doped crystals missed measurements by more, nearly always falling short, and sometimes had the wrong sign.", "The highest power factor is sought among the dopings of 10¹⁷ to 10²¹ per cm³ that give the coefficient the carriers' own sign, and leave the Fermi level within 0.5 eV of the gap.", "Doping only moves the Fermi level in the static crystal's bands, which is crude at 10²¹ per cm³. Phonon drag and polarons are left out, and whether the crystal can be so doped or so heated isn't calculated.", "The remaining notes are on the crystal's structure and ground state.", "The gap in r²SCAN is typically 20 to 30% too narrow, by our tests."], "caution": "Some of these results are doubtful; see the notes after them.", "values": {"net_doping_per_cm3": [1e+18, 1e+19, 1e+20, 1e+21], "seebeck_coefficient_microvolt_per_K": {"300 K": [-341, -157, -43, null], "600 K": [-430, -238, -84, null], "900 K": [-484, -289, -118, null]}, "seebeck_coefficient_with_scattering_by_density_of_states_microvolt_per_K": {"300 K": [-292, -119, -26, null], "600 K": [-382, -193, -53, null], "900 K": [-434, -240, -80, null]}, "conductivity_over_relaxation_time_1e18_per_ohm_m_s": {"300 K": [0.091, 0.9, 8.4, null], "600 K": [0.089, 0.88, 8.3, null], "900 K": [0.087, 0.86, 8.2, null]}, "fermi_level_above_the_conduction_band_bottom_eV": {"300 K": [-0.04, 0.04, 0.25, null], "600 K": [-0.13, 0.0, 0.24, null], "900 K": [-0.24, -0.05, 0.22, null]}, "conductivity_mass_in_electron_masses": {"300 K": [0.31, 0.31, 0.33, null], "600 K": [0.32, 0.32, 0.34, null], "900 K": [0.33, 0.33, 0.34, null]}, "seebeck_mass_in_electron_masses": {"300 K": [0.3, 0.3, 0.31, null], "600 K": [0.31, 0.31, 0.31, null], "900 K": [0.31, 0.31, 0.32, null]}, "highest_power_factor_over_relaxation_time_1e10_W_per_m_K2_s": {"300 K": 2.3, "600 K": 6.4, "900 K": 12}, "doping_at_that_power_factor_per_cm3": {"300 K": 2e+19, "600 K": 4e+19, "900 K": 8e+19}, "seebeck_coefficient_at_that_power_factor_microvolt_per_K": {"300 K": -129, "600 K": -131, "900 K": -135}, "gap_of_these_bands_eV": 3.05}, "structure": {"cell": {"a": 4.223}, "sites": [["Mg", "3c", 0, 0.5, 0.5], ["Zn", "1a", 0, 0, 0], ["O", "1b", 0.5, 0.5, 0.5], ["O", "3d", 0.5, 0, 0]], "relaxed_in": "r²SCAN", "starting_structure": "a calculated one from the Materials Project"}, "ground_state": {"method": "r²SCAN", "program": "dft", "energy_above_hull_meV_per_atom": 22, "magnetic_order": "none"}, "notes_on_the_results": {"notes": ["The bands have a gap of 3.05 eV, against a gap of 3.05 eV without spin–orbit coupling.", "Within 0.3 eV of their bottom, the conduction bands have minima at Γ (one valley).", "A null Seebeck coefficient at one doping is where the Fermi level would lie over 0.5 eV beyond the gap, which wasn't calculated."], "on_the_method": {"known_error": "In our only tests with gaps over 1 eV in r²SCAN, on three oxides and TiCoSb, whose gaps reach 2.2 eV, it fell short of all 14 measured coefficients, typically by a third."}}, "run_times": {"this_property": ["r²SCAN+SOC single point with band energies (8 atoms, 128 k-points, bands at 28 k-points): 13 s on 4 vCPUs (AMD EPYC).", "r²SCAN+SOC single point with band energies, 2 runs (8 atoms, 128 k-points): 5 s (bands at 98 k-points) and 6 s (bands at 88 k-points) on 16 vCPUs (AMD EPYC).", "BoltzTraP2, band interpolation and Boltzmann transport (8 atoms, 3 bands, 174 irreducible k-points): 6 s on 4 vCPUs (Intel Xeon).", "BoltzTraP2, band interpolation and search for valleys (8 atoms, 3 bands, 174 irreducible k-points): 3 s on 4 vCPUs (Intel Xeon).", "Together these used 4.4 vCPU-minutes."]}}